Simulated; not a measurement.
{"formula": "LaTaN3", "space_group": "Cm", "property": "infrared spectrum", "method": {"name": "r²SCAN, from the harmonic vibrations at Γ and the Born charges", "program": "dft", "known_error": "In our tests of r²SCAN on 200 measured infrared and Raman lines of 41 crystals, half of the frequencies were within 1.6% and nine in ten within 7%, soft ones worst, but no intensity was compared with a measurement."}, "notes": ["By symmetry, the optical modes are 18A′ + 9A″, seen in both Raman and infrared spectra.", "Only a few kinds of bond are examined in naming a mode's motion, so it may also stretch others.", "The lines are at their harmonic, transverse frequencies. Stability away from Γ wasn't calculated. Intensities are areas, averaged over directions and for a mole of the formula as it's written. A relative one has the largest as 100. Brackets give the direction of the field that is absorbed. Only the main shares of the kinetic energy are given.", "The values leave out spin–orbit coupling.", "The remaining notes are on the crystal's structure and ground state.", "The gap in r²SCAN is typically 20 to 30% too narrow, by our tests."], "structure": {"cell": {"a": 12.033, "b": 4.097, "c": 6.015, "beta": 113.26}, "sites": [["La", "2a", 0, 0, 0], ["La", "2a", 0.216, 0, 0.6355], ["Ta", "2a", 0.4575, 0, 0.4362], ["Ta", "2a", 0.749, 0, 0.1481], ["N", "2a", 0.2565, 0, 0.2246], ["N", "2a", 0.4321, 0, 0.7579], ["N", "2a", 0.5611, 0, 0.8002], ["N", "2a", 0.5904, 0, 0.3187], ["N", "2a", 0.7835, 0, 0.8726], ["N", "2a", 0.9282, 0, 0.3757]], "relaxed_in": "r²SCAN", "starting_structure": "a calculated one from the Alexandria database"}, "values": {"infrared_active_lines": 27, "strongest_line_cm-1": 296, "its_intensity_km_per_mol": 2698, "total_intensity_km_per_mol": 9984, "highest_polar_longitudinal_frequency_cm-1": 869, "lines": [{"frequency_cm-1": 91, "symmetry": "A′ (⊥ b)", "relative_intensity": 0, "raman_active": true, "kinetic_energy": "La 54%, Ta 42%"}, {"frequency_cm-1": 112, "symmetry": "A″ (∥ b)", "relative_intensity": 1, "raman_active": true, "kinetic_energy": "La 86%"}, {"frequency_cm-1": 115, "symmetry": "A′ (⊥ b)", "relative_intensity": 3, "raman_active": true, "kinetic_energy": "La 63%, Ta 31%"}, {"frequency_cm-1": 122, "symmetry": "A′ (⊥ b)", "relative_intensity": 0, "raman_active": true, "kinetic_energy": "La 57%, Ta 40%"}, {"frequency_cm-1": 130, "symmetry": "A″ (∥ b)", "relative_intensity": 0, "raman_active": true, "kinetic_energy": "Ta 78%, La 21%"}, {"frequency_cm-1": 141, "symmetry": "A″ (∥ b)", "relative_intensity": 0, "raman_active": true, "kinetic_energy": "Ta 55%, La 43%"}, {"frequency_cm-1": 164, "symmetry": "A′ (⊥ b)", "relative_intensity": 5, "raman_active": true, "kinetic_energy": "La 55%, Ta 34%"}, {"frequency_cm-1": 180, "symmetry": "A′ (⊥ b)", "relative_intensity": 1, "raman_active": true, "kinetic_energy": "Ta 49%, La 40%"}, {"frequency_cm-1": 195, "symmetry": "A′ (⊥ b)", "relative_intensity": 10, "raman_active": true, "kinetic_energy": "Ta 53%, La 37%"}, {"frequency_cm-1": 293, "symmetry": "A′ (⊥ b)", "relative_intensity": 73, "raman_active": true, "kinetic_energy": "N 82%"}, {"frequency_cm-1": 296, "symmetry": "A″ (∥ b)", "relative_intensity": 100, "raman_active": true, "kinetic_energy": "N 90%"}, {"frequency_cm-1": 339, "symmetry": "A′ (⊥ b)", "relative_intensity": 2, "raman_active": true, "kinetic_energy": "N 90%"}, {"frequency_cm-1": 349, "symmetry": "A′ (⊥ b)", "relative_intensity": 17, "raman_active": true, "kinetic_energy": "N 89%"}, {"frequency_cm-1": 371, "symmetry": "A′ (⊥ b)", "relative_intensity": 10, "raman_active": true, "kinetic_energy": "N 97%"}, {"frequency_cm-1": 371, "symmetry": "A″ (∥ b)", "relative_intensity": 1, "raman_active": true, "kinetic_energy": "N 95%", "motion": "shifts N₂ groups"}, {"frequency_cm-1": 409, "symmetry": "A′ (⊥ b)", "relative_intensity": 35, "raman_active": true, "kinetic_energy": "N 89%"}, {"frequency_cm-1": 411, "symmetry": "A″ (∥ b)", "relative_intensity": 5, "raman_active": true, "kinetic_energy": "N 98%"}, {"frequency_cm-1": 470, "symmetry": "A″ (∥ b)", "relative_intensity": 3, "raman_active": true, "kinetic_energy": "N 99%", "motion": "turns N₂ groups"}, {"frequency_cm-1": 501, "symmetry": "A″ (∥ b)", "relative_intensity": 40, "raman_active": true, "kinetic_energy": "N 99%", "motion": "stretches Ta–N"}, {"frequency_cm-1": 504, "symmetry": "A′ (⊥ b)", "relative_intensity": 11, "raman_active": true, "kinetic_energy": "N 95%"}, {"frequency_cm-1": 531, "symmetry": "A′ (⊥ b)", "relative_intensity": 13, "raman_active": true, "kinetic_energy": "N 99%"}, {"frequency_cm-1": 563, "symmetry": "A′ (⊥ b)", "relative_intensity": 5, "raman_active": true, "kinetic_energy": "N 98%", "motion": "stretches Ta–N"}, {"frequency_cm-1": 603, "symmetry": "A′ (⊥ b)", "relative_intensity": 0, "raman_active": true, "kinetic_energy": "N 99%", "motion": "turns N₂ groups"}, {"frequency_cm-1": 623, "symmetry": "A″ (∥ b)", "relative_intensity": 0, "raman_active": true, "kinetic_energy": "N 100%", "motion": "stretches Ta–N"}, {"frequency_cm-1": 669, "symmetry": "A′ (⊥ b)", "relative_intensity": 10, "raman_active": true, "kinetic_energy": "N 99%", "motion": "stretches Ta–N"}, {"frequency_cm-1": 802, "symmetry": "A′ (⊥ b)", "relative_intensity": 17, "raman_active": true, "kinetic_energy": "N 96%", "motion": "stretches Ta–N"}, {"frequency_cm-1": 858, "symmetry": "A′ (⊥ b)", "relative_intensity": 3, "raman_active": true, "kinetic_energy": "N 99%", "motion": "stretches N–N"}]}, "ground_state": {"method": "r²SCAN", "program": "dft", "energy_above_hull_meV_per_atom": 62, "magnetic_order": "none"}, "notes_on_the_results": {"notes": ["The Born charges, as means over directions and each element's atoms, are 4.25 for La, 6.23 for Ta and −3.49 for N. A line's dipole needn't follow from the mean Born charges, since their principal values run from 2.98 to 5.30 for La and from −6.38 to −1.25 for N."]}, "run_times": {"this_property": ["r²SCAN DFPT Γ-point phonons, permittivity and Born charges with their ground state (10 atoms, 120 k-points, further k-points of its own for the field's response): 76 s on 16 vCPUs (Intel Xeon)."]}}